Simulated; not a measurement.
{"film": "amorphous In–Ga oxide (In:Ga = 2:1)", "defect": "an oxygen vacancy", "method": "Plane-wave PAW DFT in VASP 6.6.1, with the potentials In_d, Ga_d_GW, Zn, O and H, at 450 eV, in a periodic amorphous cell of about 72 metal atoms, made self-consistent at the one k-point (¼, ¼, ¼). Each run begins with a rough one in PBEsol, which in a charged cell gives a BRMIX warning, as it starts from neutral atoms. Every run is a single point at a structure that r²SCAN relaxed in our DFT code, in a cell that a learned potential had quenched. A defect's structure is a minimum from a search about one site. It needn't be the lowest there, nor its charge the stable one. The cell has one defect for about 100 O, and a uniform background cancels any charge. Its O are matched to the perfect film's by the least movement, which also names any vacant site, and a distance from the defect is from the nearest of that site and its H. r²SCAN and LAK are meta-GGAs, and HSE06 is a screened hybrid. A shift is a core electron's binding energy, as XPS sees it, less its element's mean in the perfect cell. An initial-state shift has no hole, and is that of the depth of r²SCAN's 1s level, for the metals too. A shift with the hole comes from the cost in total energy of taking an electron from one atom's O 1s, In 3d, Ga 2p or Zn 2p shell and out of the cell, while the valence electrons relax, without spin, and the atoms and the other core electrons are held. That cost less the 1s level's depth is set against its mean over eight O, or two atoms of that metal, drawn at random from the perfect cell, and the difference is added to the initial-state shift. A defect's cell is aligned with the perfect one on the levels of the half of the atoms that lie furthest from the defect. The atoms described are any hydroxyl's O, the nearest metal to any H on metal and, where electrons are trapped, the nearby metal or pair of metals whose spheres gain most s electrons in r²SCAN. Beside an H, those must also match the metals that hold the electrons in our DFT code. If that leaves no O or no metal, the most changed one is added, which is that within 4 Å whose 1s level the defect moves most, up or down. In, Ga and Zn count as bonded to O within 2.65, 2.35 and 2.5 Å, and to H within 2.45, 2.2 and 2.25, and H to O within 1.3.", "film's_making": "The film is modelled by 8 cubic, periodic and stoichiometric cells of 180 atoms, with no surface and no hydrogen of their own. A learned potential cooled each from a melt, at 10 K/ps from 1,900 to 700 K, at no pressure. r²SCAN relaxed the cells to zero pressure, though a cube keeps a shear stress of about 1 GPa, and aged them: it put a vacancy (neutral, and +2) or a proton at each O, or a hydride beside each metal atom, relaxed, undid that and relaxed again, and kept any form that was over 0.04 eV lower with no O–O or metal–metal bond. A wider search can still find lower ones. A sputtered or ALD film isn't made so, and its structure may differ.", "known_errors": "An initial-state shift can have the wrong sign beside a defect: in our first 450 or so defects, r²SCAN's hole added 0.4 to 1.0 eV at a hydroxyl, and took 0.3 to 1.0 eV from a metal with trapped electrons, 0.2 ± 0.1 from a hydride's metal and 0.1 ± 0.2 from an O beside a vacancy. Beside a charged defect that was alone, with no free carriers, the shifts would be roughly 0.2 eV higher for each positive charge and lower for each negative one, which can be 100% of them, and that isn't added. The few drawn atoms leave the zero of the shifts with a hole unsure by about 0.04 eV, or 8% of a shift of 0.5 eV. In five defects' cells, a cutoff of 600 eV or four k-points moved r²SCAN's shifts by at most 0.01 eV, or 2% of their mean size. Between gases, such shifts were within about 5% of those of PySCF with all electrons, though each metal had only two or three gases. No larger cell was tried, and no second code has repeated a film.", "lab_check": "Against hydroxyls' measured O 1s shifts in eight crystalline hydroxides and oxyhydroxides, r²SCAN's were 14% (0.16 eV) off on average, mostly too small, which passes our bar of 25%. LAK's and HSE06's were 12% off. In amorphous InGaZnO₄, ZnGa₂O₄ and ZnAl₂O₄, seven separations of O 1s from a metal's line, less the same in that metal's own oxide, were 92% (0.23 eV) off in r²SCAN, which misses that bar, though the sources themselves scatter by 0.1 to 0.3 eV. The shifts of metal–metal bonds in GaSe and InSe had the right sign and were 33% too small, but are too few for a test. No shift at a vacancy or a hydride was checked.", "series": "XPS shifts: oxygen vacancies in amorphous In–Ga oxide (In:Ga = 2:1)", "cell": {"name": "cell 8, site 142", "atoms_with_no_defect": "In48 Ga24 O108", "side_Å": 13.11, "film's_density_g/cm³": 6.44}, "charge": "0", "metals_about_the_vacant_site_in_the_perfect_film": "In2Ga", "atoms_within_4_Å_of_the_defect_or_described_below,_by_their_numbers_in_this_cell,_xyz_in_Å": "the vacant site: 0.00 0.00 0.00; Ga 67: 0.56 -1.26 0.83; In 20: -1.81 -0.70 -0.50; O 93: -1.62 1.49 -0.77; In 39: 0.39 2.11 -1.45; O 165: 1.99 -1.73 -0.43; O 103: 1.01 -0.72 2.57; O 115: -1.04 -1.18 -2.42; O 95: 1.46 0.53 -2.48; O 144: 0.86 2.52 1.63; In 42: 1.01 -1.52 -2.54; O 82: -2.51 -0.85 1.87; O 92: -0.12 -2.99 1.30; In 23: -1.29 2.92 1.10; O 149: 2.43 2.28 -0.71; Ga 66: 2.61 1.93 1.23; O 138: -2.19 -2.92 0.00; O 162: 3.60 0.39 0.73; In 6: 0.58 1.35 3.47; O 106: -1.51 1.78 3.02; Ga 71: -1.90 -2.64 2.01; O 108: -0.31 3.91 -0.50", "about_this_form": ["In r²SCAN this form's highest filled level lies 0.3 to 0.7 eV under the conduction edge. "], "atoms": [{"line": "O 1s of atom 93", "is": "the most changed O within 4 Å", "neighbours_(and_how_many_O_each_metal_has)": "In at 2.15 Å (5 O), In at 2.21 Å (5 O), In at 2.22 Å (5 O), In at 2.38 Å (6 O)", "from_the_defect_Å": 2.33, "in_the_perfect_film": "In at 2.06 Å (5 O), In at 2.15 Å (6 O), In at 2.28 Å (6 O), In at 2.42 Å (6 O)", "moved_from_there_Å": 0.26, "initial-state_shift_in_r²SCAN_eV": 0.73, "of_which_the_change_from_the_perfect_film_eV": 0.52, "shift_with_the_hole_eV": {"r²SCAN": 0.23, "LAK": 0.22, "HSE06": 0.23}}, {"line": "Ga 2p of atom 67", "is": "a metal with a share of the trapped electrons", "neighbours": "O at 1.88, 1.92 and 1.96 Å; nearest metal In at 2.77 Å", "from_the_defect_Å": 1.6, "in_the_perfect_film": "O at 1.81, 1.84, 1.89 and 1.89 Å; nearest metal Ga at 3.22 Å", "moved_from_there_Å": 0.35, "s_electrons_gained_in_r²SCAN": 0.11, "initial-state_shift_in_r²SCAN_eV": 0.15, "of_which_the_change_from_the_perfect_film_eV": 0.19, "shift_with_the_hole_eV": {"r²SCAN": -0.49, "LAK": -0.56, "HSE06": -0.53}}, {"line": "In 3d of atom 20", "is": "a metal with a share of the trapped electrons", "neighbours": "O at 2.12, 2.21, 2.26, 2.31 and 2.48 Å; nearest metal Ga at 2.77 Å", "from_the_defect_Å": 2.0, "in_the_perfect_film": "O at 2.12, 2.14, 2.15, 2.20, 2.29 and 2.40 Å; nearest metal Ga at 3.21 Å", "moved_from_there_Å": 0.22, "s_electrons_gained_in_r²SCAN": 0.09, "initial-state_shift_in_r²SCAN_eV": 0.34, "of_which_the_change_from_the_perfect_film_eV": 0.24, "shift_with_the_hole_eV": {"r²SCAN": -0.13, "LAK": -0.17, "HSE06": -0.23}}], "other_atoms_within_4_Å": {"columns": "the atom (and its neighbours), its distance from the defect in Å, its initial-state shift in r²SCAN, and the change in that from the perfect film, in eV", "rows": ["In 39 (5 O, was 6 O) 2.59 0.28 0.21", "O 165 (In2Ga2) 2.67 0.52 0.00", "O 103 (In2Ga2) 2.86 0.01 0.04", "O 115 (In2Ga) 2.89 -0.36 -0.01", "O 95 (In3) 2.93 -0.21 0.08", "O 144 (In3Ga) 3.12 0.18 0.17", "In 42 (6 O) 3.13 0.41 -0.04", "O 82 (In3Ga) 3.24 0.24 -0.06", "O 92 (InGa2) 3.26 0.09 -0.18", "In 23 (6 O) 3.37 0.28 0.07", "O 149 (In2Ga2) 3.40 0.67 0.20", "Ga 66 (5 O) 3.47 0.04 0.10", "O 138 (In2Ga2) 3.65 0.25 -0.14", "O 162 (InGa2) 3.69 -0.29 0.07", "In 6 (6 O) 3.77 -0.14 0.02", "O 106 (In4) 3.81 0.03 -0.03", "Ga 71 (5 O) 3.82 -0.23 -0.08", "O 108 (In3) 3.95 -0.55 0.15"]}, "initial-state_shifts_in_r²SCAN_of_the_cell's_107_O": {"mean_change_from_the_perfect_film_of_the_13_within_4_Å_eV": 0.06, "greatest_eV": {"here": 0.75, "at_the_same_sites_in_the_perfect_film": 0.81}, "number_over_+0.8_eV": {"here": 0, "at_the_same_sites_in_the_perfect_film": 1}}, "mean_seconds_for_one_hole_on_16_vCPUs,_with_the_last_two_starting_from_r²SCAN's_orbitals": {"the start in PBEsol": 302, "r²SCAN": 472, "LAK": 646, "HSE06": 3191}, "run_times": ["r²SCAN ground state, with core levels and field gradients, in VASP, 2 runs (179 to 180 atoms): 670 to 730 s each on 16 vCPUs (AMD EPYC, Intel Xeon).", "single points with a core hole in r²SCAN, then LAK, then HSE06, in VASP, 3 runs (179 atoms): 3,741 to 5,249 s each on 16 vCPUs (AMD EPYC).", "LAK ground state, with core levels and field gradients, in VASP (179 atoms): 894 s on 16 vCPUs (AMD EPYC).", "HSE06 ground state, with core levels and field gradients, in VASP (179 atoms): 3,067 s on 16 vCPUs (AMD EPYC)."]}